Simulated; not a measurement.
{"formula": "VRu3P2", "space_group": "Pmc2_1", "property": "magnetic moments under pressure", "method": {"name": "r²SCAN, from cells of slightly less and more volume with the shape and atoms relaxed, at 0 K", "program": "dft", "known_error": "In our tests of r²SCAN on three strongly magnetic metals, the net moment's fall with pressure was within 12% of the measured one in two of them, but three times too small in YFe₂, and in 29 crystals whose d ln m/d ln V was 1 or more, another meta-GGA found no magnetic order in half, and typically differed by a factor of two in the rest."}, "notes": ["The remaining notes are on the crystal's structure and ground state.", "r²SCAN can give a metal moments that are too large, or that the real one lacks, and can choose the wrong order."], "structure": {"cell": {"a": 3.795, "b": 6.778, "c": 6.113}, "sites": [["V", "2a", 0, 0.0857, 0], ["Ru", "2a", 0, 0.3188, 0.3756], ["Ru", "2b", 0.5, 0.1878, 0.6694], ["Ru", "2b", 0.5, 0.4057, 0.0533], ["P", "2a", 0, 0.3684, 0.7546], ["P", "2b", 0.5, 0.1324, 0.2863]], "relaxed_in": "r²SCAN", "starting_structure": "a calculated one from the Alexandria database"}, "values": {"log_moment_slope_with_log_volume": 3.0, "hydrostatic_bulk_modulus_GPa": 238}, "ground_state": {"method": "r²SCAN", "program": "dft", "energy_above_hull_meV_per_atom": 0, "magnetic_order": "antiferromagnetic"}, "notes_on_the_results": {"notes": ["With 2% less and more volume (steps of 0.02 in ln V), and the shape and atoms relaxed, in the same magnetic order, the pressure changes by +5.01 and −4.51 GPa, which is a bulk modulus of 238 GPa. Each 1% of volume changes a by 0.35%, b by 0.20% and c by 0.45%.", "The integral of the spin density's size, which is 0.37 μB per atom, changes by −5.96% when squeezed and by +6.03% when stretched, so d ln m/d ln V is 3.00."]}, "run_times": {"this_property": ["r²SCAN relaxation in a fixed cell, 6 runs (12 atoms, 540 k-points, spin-polarised): from 59 s (2 steps) to 2.1 min (5 steps) on 16 vCPUs (AMD EPYC), summing to 8.6 min."]}}